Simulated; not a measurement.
{"formula": "KVO2(HPO4)", "space_group": "Pbca", "property": "Bader charges", "method": {"name": "r²SCAN, with Bader's analysis of the density", "program": "our DFT code", "known_error": "In our tests on over 100 crystals, our DFT code's and VASP's mean charges of an element differed by 0.01 e in the median, and by about 0.3 e at most, in perchlorates, where our DFT code's match a calculation with all the electrons."}, "notes": ["Sites are numbered by element in the order of the structure's list, and are given only where an element's atoms differ by 0.05 e or more.", "A Bader charge is not an oxidation state: in a salt it's usually smaller, and in an alloy it also counts how the atoms share the space.", "Our own script averages the atoms' charges, and gives any maximum of the density on a bond between two like atoms of a non-metal or metalloid to those atoms.", "The remaining notes are on the crystal's structure and ground state.", "In a chromate or an alkali metal's vanadate, the gap in r²SCAN can be too wide, as four were by 15 to 23% in our tests."], "values": {"mean_charges_e": {"K": 0.9, "V": 2.32, "H": 0.68, "P": 3.88, "O": -1.3}, "charges_of_unlike_sites_e": {"O1": -0.8, "O2": -1.46, "O3": -1.44, "O4": -1.55, "O5": -1.03, "O6": -1.49}, "mean_basin_volumes_Å3": {"K": 19.9, "V": 6.9, "H": 1.3, "P": 2.8, "O": 16.5}}, "structure": {"cell": {"a": 6.69, "b": 9.189, "c": 16.92}, "sites": [["K", "8c", 0.2297, 0.187, 0.1053], ["V", "8c", 0.0209, 0.5502, 0.7597], ["H", "8c", 0.2089, 0.1019, 0.4578], ["P", "8c", 0.1978, 0.1115, 0.9068], ["O", "8c", 0.0301, 0.1199, 0.2771], ["O", "8c", 0.0356, 0.0451, 0.8528], ["O", "8c", 0.1076, 0.634, 0.8581], ["O", "8c", 0.1276, 0.2477, 0.9471], ["O", "8c", 0.2227, 0.106, 0.7229], ["O", "8c", 0.2424, 0.5011, 0.474]], "relaxed_in": "r²SCAN", "starting_structure": "a calculated one from the Materials Project"}, "ground_state": {"method": "r²SCAN", "program": "our DFT code", "energy_above_hull_meV_per_atom": 0, "magnetic_order": "none"}, "run_times": {"this_property": ["Our DFT code, r²SCAN single point with Bader charges (80 atoms, 40 k-points): 47 s on 16 vCPUs (AMD EPYC)."]}}